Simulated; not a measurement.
{"formula": "Fe2MoO4", "space_group": "C2/m", "property": "band gap", "method": {"name": "HSE06, without phonons or spin–orbit coupling", "program": "dft", "known_error": "In our tests on 44 magnetic insulators of 3d metals, HSE06 missed the measured gap, mostly an edge of absorption, by 0.7 eV on average, and was usually too wide."}, "notes": ["Those differ slightly, which adds to the error of any difference between the runs, and can by itself fail a check.", "An atomic sphere holds only a third to three quarters of a 4d or 5d ion's spin.", "Coordinates of k are in the reciprocal axes of the conventional cell.", "The remaining notes are on the crystal's structure and ground state.", "The gap in r²SCAN+U may be too narrow, but a U on Mo or W can also open a gap in a crystal that is really a metal.", "r²SCAN+U can choose the wrong magnetic order, or give one to a crystal that really has none.", "With a U, an order of the d orbitals can distort a crystal far more than it really does."], "caution": "Some of these results are doubtful; see the notes after them.", "values": {"band_gap_eV": 1.75, "gap_type": "direct", "valence_top_at": "zone-boundary point k = (0, 0, 0.5)", "conduction_bottom_at": "zone-boundary point k = (0, 0, 0.5)", "least_direct_gap_eV": 1.75, "sizes_of_the_largest_moments_within_atomic_spheres_μB": {"Fe": 3.76, "Mo": 1.7}}, "structure": {"cell": {"a": 10.593, "b": 6.087, "c": 6.045, "beta": 124.78}, "sites": [["Fe", "4e", 0.25, 0.25, 0], ["Fe", "4i", 0.3687, 0, 0.6228], ["Mo", "2a", 0, 0, 0], ["Mo", "2c", 0, 0, 0.5], ["O", "4i", 0.2423, 0, 0.246], ["O", "4i", 0.2463, 0, 0.7636], ["O", "8j", 0.0004, 0.2471, 0.7531]], "relaxed_in": "r²SCAN+U (U = 2.5 eV on Fe and 2.7 eV on Mo)", "starting_structure": "a calculated one from the Materials Project"}, "ground_state": {"method": "r²SCAN+U", "program": "dft", "energy_above_hull_meV_per_atom": 0, "band_gap_eV": 1.39, "magnetic_order": "ferrimagnetic", "kind_of_order_is_decided_in_this_method": false}, "notes_on_the_results": {"notes": ["Both edges belong to the minority spin.", "HSE06 can hold up moments and open a false gap in a compound of a 4d or 5d metal that is really a metal, as many ruthenates and molybdates are.", "The remaining notes are on the crystal's structure and ground state.", "The crystal's relaxation began in space group Imma with 14 atoms in the primitive cell, and didn't keep that symmetry.", "The magnetic order is undecided, since the runs disagree on how the lowest states rank.", "A U works against bonds between atoms of Mo or W, and favours moments in their place. In this crystal, atoms of Mo or W have moments, and their polyhedra share edges or faces. Not all such neighbours really bond. But if these do, their moments, their couplings and the gap may be false, and a form with shorter bonds may be more stable. An oxide may also seem much more stable than it is: of 36 with such moments, the U lowered the energy above the hull in 28, and by over 100 meV per atom in 11."]}, "run_times": {"this_property": ["HSE06 single point with band energies (14 atoms, 48 k-points, bands at 6 k-points, spin-polarised): 59 s on 16 vCPUs (AMD EPYC).", "PBEsol+U single point, 2 runs (14 atoms, 16 k-points, spin-polarised): 9 to 10 s each on 4 vCPUs (AMD EPYC).", "PBEsol+U search for the lowest filling of the orbitals (14 atoms, 16 k-points, spin-polarised, light settings): 31 s on 4 vCPUs (AMD EPYC).", "HSE06 single point with band energies (14 atoms, 48 k-points, bands at 6 k-points, spin-polarised): 4.0 min on 16 vCPUs (AMD EPYC).", "Together these used 84 vCPU-minutes."]}}